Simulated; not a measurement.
{"formula": "FeCu4Zn5", "space_group": "P4/mmm", "property": "electric field gradients and quadrupole couplings", "method": {"name": "r²SCAN", "program": "dft", "known_error": "In our tests on 74 crystals, none a known magnet or with a U, 83 quadrupole couplings lay typically 10% from the measured ones, but small ones can be far off, and in four salts with nearly degenerate d orbitals Fe's Mössbauer splittings were mostly 1.6 to 3 times too large."}, "notes": ["The gradients are for atoms at rest. Vzz is the tensor's principal value of largest size. A coupling is the size of eQVzz/h, for the isotope's tabulated quadrupole moment Q (Stone, IAEA, INDC(NDS)-0833, 2021). A site's number counts its element's sites in the structure's order.", "The gradients are those of the magnetic state, whose order, uneven filling of the orbitals or slight distortion can give a site a gradient or an asymmetry that the structure's symmetry forbids. Where it makes a site's atoms differ, the largest is given. An NQR line leaves out the hyperfine field of that order, which would split it.", "The remaining notes are on the crystal's structure and ground state.", "r²SCAN puts the magnetic metals Cr, Fe and Co too low in energy beside many of their compounds, so one that has been made can seem unstable, most of all where that element is among its competing phases.", "r²SCAN can give a metal moments that are too large, or that the real one lacks, and can choose the wrong order."], "caution": "Some of these results are doubtful; see the notes after them.", "structure": {"cell": {"a": 2.676, "c": 17.426}, "sites": [["Fe", "1a", 0, 0, 0], ["Cu", "2g", 0, 0, 0.2029], ["Cu", "2g", 0, 0, 0.4008], ["Zn", "1d", 0.5, 0.5, 0.5], ["Zn", "2h", 0.5, 0.5, 0.1036], ["Zn", "2h", 0.5, 0.5, 0.3017]], "relaxed_in": "r²SCAN", "starting_structure": "a calculated one from the Alexandria database"}, "values": {"sites": {"Fe": {"Vzz_1e21_V_per_m2": 5.13, "asymmetry": 0.0}, "Cu1": {"Vzz_1e21_V_per_m2": 1.83, "asymmetry": 0.0, "Vzz_axis": "along c", "isotope": "63Cu", "quadrupole_coupling_size_MHz": 9.74, "highest_NQR_line_MHz": 4.87}, "Cu2": {"Vzz_1e21_V_per_m2": 1.71, "asymmetry": 0.0, "Vzz_axis": "along c", "isotope": "63Cu", "quadrupole_coupling_size_MHz": 9.11, "highest_NQR_line_MHz": 4.56}, "Zn1": {"Vzz_1e21_V_per_m2": -0.39, "asymmetry": 0.0, "isotope": "67Zn", "quadrupole_coupling_size_MHz": 1.15, "highest_NQR_line_MHz": 0.344}, "Zn2": {"Vzz_1e21_V_per_m2": -1.09, "asymmetry": 0.0, "isotope": "67Zn", "quadrupole_coupling_size_MHz": 3.21, "highest_NQR_line_MHz": 0.962}, "Zn3": {"Vzz_1e21_V_per_m2": -0.38, "asymmetry": 0.0, "isotope": "67Zn", "quadrupole_coupling_size_MHz": 1.11, "highest_NQR_line_MHz": 0.333}}}, "ground_state": {"method": "r²SCAN", "program": "dft", "energy_above_hull_meV_per_atom": 27, "magnetic_order": "ferromagnetic", "kind_of_order_is_decided_in_this_method": false}, "notes_on_the_results": {"notes": ["By Löwdin's projections, Cu1's d orbitals hold 9.82 electrons, and dxy + dx²−y² − (dxz + dyz)/2 − dz² is 0.00, with z along the axis of Vzz; Cu2's d orbitals hold 9.82 electrons, and dxy + dx²−y² − (dxz + dyz)/2 − dz² is +0.01, with z along the axis of Vzz. These counts move charge from anions to cations, so they compare only between sites with like neighbours, and to about 0.03 electron. A positive imbalance makes Vzz more positive, but uneven p orbitals, which aren't counted, often outweigh it.", "At Fe, Zn1, Zn2 and Zn3, a coarser mesh of k-points may change the gradient by up to a quarter, or by 0.04 × 10²¹ V/m² where it is small.", "The remaining notes are on the crystal's structure and ground state.", "The magnetic order is undecided, since the lowest states are too close to rank with confidence."]}, "run_times": {"this_property": ["r²SCAN single point with electric field gradients, 2 runs (10 atoms, spin-polarised): 46 s (1,734 k-points) and 99 s (3,174 k-points) on 16 vCPUs (AMD EPYC).", "r²SCAN single point (10 atoms, 676 k-points, spin-polarised): 88 s on 4 vCPUs (AMD EPYC).", "Together these used 45 vCPU-minutes."]}}